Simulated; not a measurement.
{"formula": "V2NiPd9", "space_group": "P4/mmm", "property": "altermagnetism and spin splitting", "method": {"name": "r²SCAN", "program": "dft", "known_error": "Its classing of a given order agreed with a second analysis for all 137 antiferromagnets in our tests, so it is as sure as the calculated order and structure."}, "notes": ["The remaining notes are on the crystal's structure and ground state.", "r²SCAN can give a metal moments that are too large, or that the real one lacks, and can choose the wrong order."], "values": {"is_altermagnet": false, "largest_spin_moment_within_a_sphere_μB": 1.65}, "structure": {"cell": {"a": 3.854, "c": 11.639}, "sites": [["V", "2g", 0, 0, 0.3266], ["Ni", "1a", 0, 0, 0], ["Pd", "1c", 0.5, 0.5, 0], ["Pd", "2e", 0, 0.5, 0.5], ["Pd", "2h", 0.5, 0.5, 0.3344], ["Pd", "4i", 0, 0.5, 0.168]], "relaxed_in": "r²SCAN", "starting_structure": "a calculated one from the Alexandria database"}, "ground_state": {"method": "r²SCAN", "program": "dft", "energy_above_hull_meV_per_atom": 31, "magnetic_order": "antiferromagnetic"}, "notes_on_the_results": {"notes": ["In the calculated order, spins are parallel out to 3.80 Å, and opposed in all of the Ni–Ni pairs at 3.85 Å and in all of the V–V pairs at 3.85 Å. The real crystal's pattern can be another.", "It isn't an altermagnet, since a translation takes one spin's atoms to the other's, which makes the two spins' bands the same at every k-point. None of the orders that were searched is one."]}}